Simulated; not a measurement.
{"formula": "PdO2", "space_group": "P4_2/mnm", "property": "plasma frequency and Fermi velocity", "method": {"name": "r²SCAN", "program": "The DFT code and BoltzTraP2 26.3.1", "known_error": "In our tests on 28 metals, its plasma frequencies missed the measured ones by 13% in the median and were mostly too high, most of all in the magnets Fe and FeSn, at 1.7 and 2.6 times the measured."}, "notes": ["BoltzTraP2 interpolated the bands from 5040 irreducible k-points. The sums over the Fermi surface are at 300 K, without spin–orbit coupling. The plasma frequency is Drude's, unscreened. All electrons are taken to have one mean free path λ, which isn't calculated. Correlations that make electrons heavier are left out.", "These are the figures of the magnetic order that is given, and can change much with that order.", "The remaining notes are on the crystal's structure and ground state.", "A real form can lie above another if it is made at high pressure or temperature. DFT can also misrank two forms, as r²SCAN puts rutile above anatase, and hcp Co above bcc.", "Without a U, r²SCAN can turn an insulating oxide or halide with moments into a metal.", "r²SCAN can give a metal moments that are too large, or that the real one lacks, and can choose the wrong order."], "caution": "The crystal's structure or ground state is in some doubt; see the notes after the results.", "structure": {"cell": {"a": 4.52, "c": 3.14}, "sites": [["Pd", "2a", 0, 0, 0], ["O", "4f", 0.3082, 0.3082, 0]], "relaxed_in": "r²SCAN", "starting_structure": "a calculated one from the Materials Project"}, "values": {"plasma_frequency_eV": 3.04, "rms_fermi_velocity_1e5_m_per_s": 2.37, "resistivity_times_mean_free_path_1e-16_ohm_m2": 15.3, "lowest_plasma_frequency_eV": 2.92, "highest_plasma_frequency_eV": 3.27, "resistivity_times_mean_free_path_along_best_axis_1e-16_ohm_m2": 12.8, "resistivity_times_mean_free_path_along_worst_axis_1e-16_ohm_m2": 17.0, "spin_polarisation_of_current_percent": 1}, "ground_state": {"method": "r²SCAN", "program": "dft", "energy_above_hull_meV_per_atom": 47, "magnetic_order": "ferromagnetic", "kind_of_order_is_decided_in_this_method": false}, "notes_on_the_results": {"notes": ["The plasma frequency is 2.92 eV in the ab plane and 3.27 along c, with a root mean square of 3.04.", "The resistivity times λ is 17.0 × 10⁻¹⁶ Ω m² in the ab plane and 12.8 along c, with a harmonic mean of 15.3.", "The mean plasma frequency is 2.17 eV for the majority spin and 2.14 eV for the minority spin, which add in squares. In these sums the two spins have 0.25 and 0.43 states per eV and atom, with root-mean-square velocities of 2.78 and 2.09 × 10⁵ m/s. With one relaxation time, the current's spin polarisation is 1%, in favour of the majority spin.", "The remaining notes are on the crystal's structure and ground state.", "The crystal lies 47 meV per atom above another structure of this formula, one built by analogy with a form of PtO₂, in space group Pnnm.", "The magnetic order is undecided, since the lowest states are too close to rank with confidence."]}, "run_times": {"this_property": ["r²SCAN single point with band energies (6 atoms, 1,408 k-points, bands at 125 k-points, spin-polarised): 21 s on 4 vCPUs (AMD EPYC).", "r²SCAN single point with band energies, 13 runs (6 atoms, 1,408 k-points, spin-polarised): from 10 s to 15 s (both of those: bands at 1,008 k-points) on 16 vCPUs (AMD EPYC), summing to 2.6 min.", "BoltzTraP2, band interpolation and Boltzmann transport, 4 runs (6 atoms): from 8 s (9 bands, 125 irreducible k-points) to 38 s (10 bands, 1,914 irreducible k-points) on 4 vCPUs (AMD EPYC), summing to 67 s.", "BoltzTraP2, band interpolation and Boltzmann transport (6 atoms, 10 bands, 5,040 irreducible k-points): 4.6 min on 32 vCPUs (AMD EPYC).", "Together these used 3.2 vCPU-hours."]}}